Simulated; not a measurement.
{"formula": "C10H8CdN6S2", "space_group": "Cmce", "property": "point defect", "of": {"defect": "N vacancy", "site": ["N", "16g", 0.1687, 0.0772, 0.1501]}, "method": {"name": "r²SCAN+rVV10 supercell at one k-point, searched from several starting structures in PBEsol, corrected for its size, and set against HSE06's band edges", "program": "VASP 6.6.1, with our DFT code for the band edges and the permittivity, and pydefect 0.10.1 for the correction", "known_error": "Seven anion vacancies' levels were 0.6 eV from measured ones on average; formation energies were 0.5 eV off for Schottky and Frenkel pairs, nearly all in halides, and a like calculation of neutral oxygen vacancies was 0.8 eV off."}, "notes": ["Charges from +3 to −1 were calculated, in a supercell of 108 atoms whose images lie 10.0 Å apart. There, at one mean-value k-point, away from Γ, VASP relaxed 17 defect structures with PBEsol, and then, with r²SCAN+rVV10, the best at each charge that the defect held. A relaxation stops, often at its first step in the second functional, once it is predicted to gain under 4 meV more in the first or 8 meV in the second, and that gain is counted. One that runs out of steps may have up to 50 meV left. The size correction (after Kumagai and Oba) uses a static permittivity of 3.8 to 5.2 by axis. Of two sites it is on the one that is lowest at a charge of +1, by 0.68 eV in PBEsol. Its other charges were started only there, and on another site its levels may differ.", "Only the nearest neighbours are listed, so longer bonds may be left out.", "The remaining notes are on the crystal's structure and ground state.", "The gap in r²SCAN+rVV10 is typically 20 to 30% too narrow, by our tests."], "caution": "Some of these results are doubtful; see the notes after them.", "structure": {"cell": {"a": 9.979, "b": 14.988, "c": 8.576}, "sites": [["Cd", "4a", 0, 0, 0], ["C", "8e", 0.25, 0.0363, 0.25], ["C", "8e", 0.25, 0.2147, 0.25], ["C", "8f", 0, 0.1217, 0.6983], ["C", "16g", 0.1719, 0.1665, 0.1468], ["N", "8f", 0, 0.1167, 0.8363], ["N", "16g", 0.1687, 0.0772, 0.1501], ["H", "8e", 0.25, 0.2868, 0.25], ["H", "8e", 0.25, 0.4639, 0.25], ["H", "16g", 0.1102, 0.1991, 0.0596], ["S", "8f", 0, 0.1307, 0.5114]], "relaxed_in": "r²SCAN+rVV10", "starting_structure": "a measured one from the Crystallography Open Database"}, "values": {"stable_charges": null, "transition_levels": null, "formation_energy_with_fermi_level_at_valence_band_top_eV": null, "formation_energy_with_fermi_level_in_mid_gap_eV": null}, "ground_state": {"method": "r²SCAN+rVV10", "program": "our DFT code", "energy_above_hull_meV_per_atom": 245, "magnetic_order": "none"}, "notes_on_the_results": {"notes": ["The band edges are HSE06's, by our DFT code, 3.2 eV apart. Aligned by the mean electrostatic potential, HSE06's valence-band top lies 0.41 eV below r²SCAN+rVV10's, and its conduction-band bottom 0.47 eV above r²SCAN+rVV10's, whose gap is 2.28 eV with the supercell's settings. Unless it is said below, a deep level stays put while those edges move, so its depth changes by that edge's shift.", "The defect's levels aren't settled, since at a charge of +3 the whole cell rearranged. Started from the same rearrangement, the perfect supercell gains nothing that matters in PBEsol, so the rearrangement is the defect's own, and reaches too far for this cell.", "The study goes on without counting those runs of the defect, so none of the numbers below is settled. That leaves no calculated state at a charge of +3, though one there may be stable. It may lie far lower, so any formation energy below may be far too high, and any charge beyond those that were calculated is a guess. As the Fermi level rises through the gap, the defect's charge goes from +1 to 0, then −1. (+1/0) lies 0.75 eV above the valence-band top and 2.40 eV below the conduction-band bottom. (0/−1) lies 1.71 eV above the valence-band top and 1.44 eV below the conduction-band bottom.", "At a charge of +1, one H atom nearby moves 1.7 Å, and then has 1 C at 1.10 Å, while 2 other H atoms move 1.0 to 1.2 Å, and 3 atoms have between them formed 1 C–C bond of 1.49 Å and 1 C–S bond of 1.88 Å. At a charge of 0, with one unpaired electron and 60% of the atoms' spin on two C, one H atom nearby moves 1.4 Å, and then has 1 C at 1.08 Å, while 2 other H atoms move 0.9 to 1.2 Å, and two C have formed a bond of 1.44 Å. At a charge of −1, one H atom nearby moves 1.9 Å, and then has 1 C at 1.08 Å, while 2 other H atoms move 1.2 to 1.3 Å, and two C have formed a bond of 1.41 Å.", "Formation energy, not settled: 1.66 eV with the Fermi level in mid-gap (0.91 eV at the valence-band top and 0.22 eV at the conduction-band bottom), with a chemical potential, counted from the element at 0 K, of −0.09 eV for N, in equilibrium with elemental C, solid C₃H₆N₆, solid (NH₄)₂S₅ from the Materials Project and solid (NH₄)₂S from OQMD. By these energies the crystal can't form from H₂ and N₂ at 1000 K and 1 bar (−0.71 eV for H and −1.03 eV for N), so, of the growths that its competing phases allow, the one that needs the least of those gases is taken, whether or not it is the best. These energies put the crystal 245 meV per atom above its competing phases of other formulas, so it is taken as level with them, which narrows the chemical potentials' range or fixes them.", "At a charge of −1 the defect can capture a hole from the valence-band top, which frees 1.71 eV. Its luminescence isn't settled, since its levels aren't, so these numbers are only for information. The atoms then move, by 7.5 amu^½ Å in mass-weighted distance, and give 0.78 eV to phonons, so the emission peaks at 0.93 eV. Of that relaxation, 0.19 eV is the correction for the cell's size, mostly for the ions' polarisation beyond it. The motion and its forces are only those within the cell. By the forces that set off that motion, the phonons' mean energy is 64 meV, and so the Huang–Rhys factor is 12. That makes the band 0.53 eV wide at half its height in the cold, and 0.57 eV at 300 K. The two states' parabolas cross 0.28 eV up, which is the classical barrier to capture without light. Any error in HSE06's gap passes into these energies.", "At a charge of +3 at least one starting structure didn't settle, or rearranged the whole cell, and is left out.", "These further numbers aren't settled. A state at a charge of +3 isn't counted, since the whole cell rearranged. If it is counted, then by r²SCAN+rVV10's own states, at +3, +1, 0 and −1, the uncounted state at a charge of +3 misses being stable by 2.11 eV. A carrier in a wide orbital is counted from its band edge there, and moves with it from r²SCAN to HSE06. The energy of so spread a hole depends on the cell. At its one k-point, the perfect crystal's highest filled level lies 0.04 eV below the valence-band top.", "The remaining notes are on the crystal's structure and ground state.", "Its volume ends 6% smaller than in the measured structure from which it began. The calculation leaves out thermal and zero-point expansion."]}, "run_times": {"this_property": ["Our DFT code, r²SCAN single point (54 atoms, 16 k-points): 23 s on 4 vCPUs (AMD EPYC).", "Our DFT code, r²SCAN single point (54 atoms, 72 k-points): 13 s on 16 vCPUs (AMD EPYC).", "Our DFT code, r²SCAN single point with band energies, 3 runs (54 atoms, 16 k-points): from 12 s (bands at 14 k-points) to 21 s (bands at 59 k-points) on 16 vCPUs (AMD EPYC), summing to 50 s.", "Our DFT code, HSE06 single point with band energies (54 atoms, 3×3×3 k-mesh, bands at 4 k-points): 5.0 min on 32 vCPUs (Intel Xeon).", "Our DFT code, r²SCAN single point with band energies (54 atoms, 36 k-points, bands at 4 k-points): 11 s on 16 vCPUs (AMD EPYC).", "Our DFT code, r²SCAN DFPT Γ-point phonons, permittivity and Born charges with their ground state (54 atoms, 36 k-points, further k-points of its own for the field's response): 1.7 min on 16 vCPUs (AMD EPYC).", "pydefect, finite-size charge corrections, 20 runs: 2 to 4 s each on 4 vCPUs, summing to 53 s.", "Its runs, timed or not, include those on the perfect crystal, and any on an element, but not those behind its hull of competing phases."]}}